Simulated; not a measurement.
{"formula": "CsTbCdSe3", "space_group": "Cmcm", "property": "an insulator's quasiparticle gap, as photoemission measures it", "method": {"name": "G₀W₀, starting from the crystal as relaxed in r²SCAN+rVV10", "program": "dft", "settings": {"start": "r²SCAN"}, "as_run": ["G₀W₀ from r²SCAN, by the DFT code, on the structure that r²SCAN+rVV10 relaxed in the DFT code, with the screening's full dependence on frequency and without spin–orbit coupling or phonons."], "by_quantity": ["band gap, least direct gap: G₀W₀ from r²SCAN"], "in_general": "One step of many-body perturbation theory corrects a starting functional's band edges for screened exchange and correlation. Excitons, phonons and spin–orbit coupling, which usually lower absorption edges, are left out. Started from r²SCAN it averaged 0.1 eV above 24 simple solids' measured gaps, and started from HSE06 0.3, scattering by 0.2. From r²SCAN, shallow filled d levels left gaps too narrow, by 1.4 eV in CuCl and 0.5 in ZnO, probably partly because our basis is incomplete. The DFT code calculates the quasiparticle levels. Our own scripts extrapolate them in plane waves and k-points, interpolate the corrections onto the crystal's denser bands, and for heavy atoms may estimate spin–orbit coupling from its effect in r²SCAN.", "caveats": ["Our PAW files hold the 4f electrons of Tb in the core, as those of a trivalent ion, so its 4f moments and levels are left out unless a method treats that shell by name."]}, "notes": ["G₀W₀ from r²SCAN, by the DFT code, on the structure that r²SCAN+rVV10 relaxed in the DFT code, with the screening's full dependence on frequency and without spin–orbit coupling or phonons.", "The 4f electrons of Tb are held in the core, so this is the gap between the other bands, and any 4f level inside it is missed. There is no harder PAW file with that core, so every run has the usual one for Tb."], "values": {"band_gap_by_G₀W₀_from_r²SCAN_in_eV": 3.7, "least_direct_gap_by_G₀W₀_from_r²SCAN_in_eV": 3.7, "excess_of_the_least_direct_gap_over_the_band_gap_by_G₀W₀_from_r²SCAN_in_eV": 0}, "structure": {"cell": {"a": 4.254, "b": 15.818, "c": 11.094}, "sites": [["Cs", "4c", 0, 0.257, 0.25], ["Tb", "4a", 0, 0, 0], ["Cd", "4c", 0, 0.5427, 0.25], ["Se", "4c", 0, 0.9405, 0.25], ["Se", "8f", 0, 0.3787, 0.5449]], "relaxed_in": "r²SCAN+rVV10", "starting_structure": "a measured one from the Crystallography Open Database"}, "notes_on_the_results": {"notes": ["Band gap by G₀W₀: 3.70 eV, direct, at Γ. In r²SCAN+rVV10 the conduction-band bottom lies elsewhere, at the zone-boundary point k = (0, 1, 0). G₀W₀ puts the band there 0.18 eV above its own bottom. Here k is in the reciprocal axes of the conventional cell.", "In r²SCAN without rVV10, G₀W₀'s two edge states lie 2.69 eV apart. With bare exact exchange in place of r²SCAN's exchange and correlation they would lie 8.8 eV apart, so screening takes back 5.1 eV. The quasiparticles' weights Z are 0.78 at the top and 0.81 at the bottom.", "Convergence: 20 k-points, with the screening and the empty bands cut off at 100 eV, give an unconverged 3.52 eV. Extrapolating the mesh, from 10 and 20 points, changes that by +0.02 eV. Extrapolating the basis, by runs with harder PAW files and cutoffs of up to 260 eV on a coarser mesh, and by a remainder that is fitted to higher cutoffs in small cells, changes it by +0.16 eV. The numerical error is about ±0.06 eV, mostly from the basis."], "on_the_method": {"caveats": ["The numerical error is about ±0.06 eV, mostly from the basis."], "uncertainty_of_the_calculation": {"band gap": "0.06 eV"}}}, "run_times": {"this_calculation": ["G₀W₀@r²SCAN quasiparticle energies with their ground state, 3 runs (12 atoms): from 24 s (4 k-points, 936 bands, 100 eV screening cutoff) to 73 s (10 k-points, 936 bands, 100 eV screening cutoff) on 4 vCPUs (AMD EPYC), summing to 2.8 min.", "G₀W₀@r²SCAN quasiparticle energies with their ground state, 2 runs (12 atoms): 33 s (20 k-points, 936 bands, 100 eV screening cutoff) and 60 s (4 k-points, 1,884 bands, 165 eV screening cutoff) on 16 vCPUs (AMD EPYC).", "G₀W₀@r²SCAN quasiparticle energies with their ground state (12 atoms, 4 k-points, 3,641 bands, 260 eV screening cutoff): 2.4 min on 60 vCPUs (AMD EPYC).", "r²SCAN+rVV10 single point with band energies (12 atoms, 24 k-points, bands at 8 k-points): 16 s on 4 vCPUs (AMD EPYC).", "Together these used 3.0 vCPU-hours."]}}